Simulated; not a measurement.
{"formula": "Cs2CuMnCl6", "space_group": "P4/nmm", "property": "magnetic ground state among collinear orders", "method": {"name": "r²SCAN+U+rVV10 (U = 1.7 eV on Mn)", "program": "dft", "known_error": "On oxides and halides with a U in our tests, it told rightly whether a magnet has a net moment or is an antiferromagnet in 158 of 184, missed measured ordered moments by 0.3 μB on average, and gave an order to 10 of 11 that really have none. Its competing phases and elements may have used any of our builds. Put on one zero, their energies agreed within 0.13 meV per atom in nine of ten, but about one magnetic run in fifty ended in another state."}, "notes": ["The moments are spins alone, and a site's is that within a sphere whose radius is about 0.4 of its atom's shortest bond.", "A label such as Cl3 counts that element's sites, in the structure's order.", "r²SCAN binds monovalent Cu in halides too weakly against divalent Cu and the metal, by 0.3 to 0.5 eV for each Cu atom in our tests against measurement. So it makes the real CuCl, CuBr and CuI unstable, and halides with less Cu too stable."], "caution": "Some of these results are doubtful; see the notes after them.", "values": {"magnetic_order": "ferrimagnetic", "kind_of_order_is_decided_in_this_method": true, "net_moment_μB_per_formula_unit": 4.0, "magnetisation_T": 0.18, "site_moments_μB": {"Cu": -0.49, "Mn": 4.3, "Cl3": -0.05}, "list_of_orders_from_another_structure_or_filling": [{"order": "parallel spins on Mn with Cu opposed", "energy_meV_per_magnetic_atom": 0}, {"order": "spins opposed in 1/4 of the Mn–Mn pairs at 7.04 Å and half at 7.12 Å", "energy_meV_per_magnetic_atom": 45}, {"order": "spins opposed in half of the Mn–Mn pairs at 7.04 Å and all at 7.12 Å", "energy_meV_per_magnetic_atom": 71}, {"order": "spins opposed in all of the Mn–Mn pairs at 7.04 Å and none at 7.12 Å", "energy_meV_per_magnetic_atom": 134}]}, "structure": {"origin_choice": 2, "cell": {"a": 6.958, "c": 10.555}, "sites": [["Cs", "2a", 0.75, 0.25, 0], ["Cs", "2b", 0.75, 0.25, 0.5], ["Cu", "2c", 0.25, 0.25, 0.2492], ["Mn", "2c", 0.25, 0.25, 0.7501], ["Cl", "2c", 0.25, 0.25, 0.5244], ["Cl", "2c", 0.25, 0.25, 0.976], ["Cl", "8j", 0.014, 0.014, 0.2498]], "relaxed_in": "r²SCAN+U+rVV10 (U = 1.7 eV on Mn)", "starting_structure": "a calculated one from the Alexandria database"}, "ground_state": {"method": "r²SCAN+U+rVV10", "program": "dft", "energy_above_hull_meV_per_atom": 7}, "notes_on_the_results": {"notes": ["By their coarse meshes of k-points, the list's energies can be several meV off.", "The runs in the list of orders had another structure, spin state or filling of the orbitals than the ground state, so their energies don't measure the coupling of its spins.", "The crystal's structure is within 0.1 Å of space group I4/mmm.", "The crystal's relaxation began in space group I4/mmm with 10 atoms in the primitive cell, and didn't keep that symmetry.", "The pairs that Cl bridges at over 140° are Cu–Cl–Mn at 4.92 to 5.29 Å (180°), all opposed.", "This is the lowest state found from eight collinear starts. The list's distances and energies, per Mn, are from rougher runs with fewer k-points, on the structure to which parallel spins first relaxed. With the two compared states relaxed and with the full k-points, the best other state of short period whose large spins aren't parallel (spins opposed in half of the pairs at 7.04 Å and all at 7.12 Å) lies 5.7 meV per Mn higher. An order that turns over less often, as with two layers up and two down, or unevenly, as with one spin in four, lies closer to parallel spins, at +2.8 meV per Mn with the full k-points, but isn't counted as the best other state. The gap depends on the magnetic order: on the k-points of the final runs in r²SCAN+U+rVV10, an order with opposed spins at +5.7 meV per Mn has a gap about 0.4 eV wider than the given order's. The list leaves out further states, from +148 up. In the list, the states at 0, +45 and +134 are metals.", "Parallel spins gain 92 meV per Mn by a distortion that changes the crystal's symmetry, to which an opposed order led, and the comparison allows for that.", "The electrons with a U may settle in several states, and this is the lowest that a search found in this cell.", "The crystal has moments on Cu, which has no U, and in our tests on such compounds the gap in r²SCAN+U+rVV10 was typically a third of HSE06's."]}}